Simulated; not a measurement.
{"formula": "EuTiN2", "space_group": "Pmmn", "property": "electric field gradients and quadrupole couplings", "method": {"name": "r²SCAN", "program": "dft", "known_error": "In our tests on 74 crystals, none a known magnet or with a U, 83 quadrupole couplings lay typically 10% from the measured ones, but small ones can be far off, and in four salts with nearly degenerate d orbitals Fe's Mössbauer splittings were mostly 1.6 to 3 times too large."}, "notes": ["The gradients are for atoms at rest. Vzz is the tensor's principal value of largest size. A coupling is the size of eQVzz/h, for the isotope's tabulated quadrupole moment Q (Stone, IAEA, INDC(NDS)-0833, 2021). A site's number counts its element's sites in the structure's order.", "Spin–orbit coupling is left out, which can move the gradients at and beside Eu. In our tests it moved some heavy elements' by next to nothing, and Bi's in Bi₂Se₃ by over half.", "We haven't compared a gradient at Eu with measurement, so the known error doesn't cover it.", "The gradients are those of the magnetic state, whose order, uneven filling of the orbitals or slight distortion can give a site a gradient or an asymmetry that the structure's symmetry forbids. Where it makes a site's atoms differ, the largest is given. An NQR line leaves out the hyperfine field of that order, which would split it.", "The remaining notes are on the crystal's structure and ground state.", "r²SCAN can make the volume of a compound of divalent Eu 5% too small.", "r²SCAN can choose the wrong magnetic order in a metal."], "caution": "Some of these results are doubtful; see the notes after them.", "structure": {"origin_choice": 2, "cell": {"a": 3.645, "b": 3.997, "c": 7.586}, "sites": [["Eu", "2a", 0.25, 0.25, 0.158], ["Ti", "2a", 0.25, 0.25, 0.5868], ["N", "2a", 0.25, 0.25, 0.833], ["N", "2b", 0.25, 0.75, 0.533]], "relaxed_in": "r²SCAN", "starting_structure": "a calculated one, made by putting other elements into a structure from the Materials Project or the Crystallography Open Database and relaxing it with the learned potential PET-OMat"}, "values": {"sites": {"Eu": {"Vzz_1e21_V_per_m2": -4.42, "asymmetry": 0.73, "isotope": "151Eu", "quadrupole_coupling_size_MHz": 96.5, "highest_NQR_line_MHz": 26.7}, "Ti": {"Vzz_1e21_V_per_m2": -1.98, "asymmetry": 0.63, "isotope": "49Ti", "quadrupole_coupling_size_MHz": 11.8, "highest_NQR_line_MHz": 2.43}, "N1": {"Vzz_1e21_V_per_m2": -2.33, "asymmetry": 0.06, "Vzz_axis": "along c (towards a neighbouring Ti)", "isotope": "14N", "quadrupole_coupling_size_MHz": 1.15, "highest_NQR_line_MHz": 0.88}, "N2": {"Vzz_1e21_V_per_m2": 1.45, "asymmetry": 0.72, "Vzz_axis": "along c", "isotope": "14N", "quadrupole_coupling_size_MHz": 0.716, "highest_NQR_line_MHz": 0.667}}}, "ground_state": {"method": "r²SCAN", "program": "dft", "energy_above_hull_meV_per_atom": 0, "magnetic_order": "ferromagnetic"}, "notes_on_the_results": {"notes": ["By Löwdin's projections, N1's p orbital along the axis of Vzz holds 1.38 electrons, and the two across it 1.37 each on average; N2's p orbital along the axis of Vzz holds 1.42 electrons, and the two across it 1.42 each on average. These counts move charge from anions to cations, so they compare only between sites with like neighbours, and to about 0.03 electron. In our tests an imbalance of under 0.2 electron followed the gradient poorly.", "At Eu and Ti, a coarser mesh of k-points may change the gradient by up to a quarter, or by 0.04 × 10²¹ V/m² where it is small.", "The remaining notes are on the crystal's structure and ground state.", "r²SCAN puts europium's filled 4f states too high, which often closes a gap, and then makes its magnetic order unreliable. In that functional the crystal's electrons nearly fill whole bands, so the real one may well be a semiconductor."]}, "run_times": {"this_property": ["r²SCAN single point with electric field gradients, 2 runs (8 atoms, spin-polarised): 32 s (1,584 k-points) and 60 s (3,570 k-points) on 16 vCPUs (AMD EPYC).", "r²SCAN single point (8 atoms, 784 k-points, spin-polarised): 23 s on 16 vCPUs (AMD EPYC).", "Together these used 31 vCPU-minutes."]}}